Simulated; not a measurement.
{"material": "Mn₂B on α-Ga₂O₃(0001)", "family": "contacts to zinc oxide and gallium oxide", "design": {"semiconductor": "alpha-Ga2O3", "face": "(0001)", "contact": "Mn2B"}, "method": "Our DFT code. The contact is strained by up to 7% to fit the semiconductor's face, in up to eight orientations. For each, the learned potential PET-MAD searches where the two crystals end and how their outer atoms lie. Cells are ranked by its interface energy plus its energy for straining 1 nm of the contact. The lowest four, of those within 0.4 J/m² of the lowest, are relaxed in r²SCAN with PAW at 480 eV. Each alternates semiconductor and contact, with no vacuum and two interfaces, which are searched separately. Unless the face is polar, its barrier is the mean of the two. The electrostatic potential in the semiconductor's middle places the bulk's HSE06 band edges against r²SCAN's Fermi level, and the result is the mean over the cells. A cell's k-mesh is shifted to leave out the zone's centre and its other high-symmetry points, so that r²SCAN's narrow gap holds the Fermi level back less. VASP supplied the edges' small steps from the k-mesh to the true extrema, and the valence edge's rise by spin–orbit coupling.", "check_against_measurements": {"summary": "This method failed its comparison with measurements on such contacts. Against published electron barriers of 28 contacts on ZnO and β-Ga₂O₃, it was 0.57 eV off (root mean square), and 0.28 eV too low on average. The difference between two contacts was 0.75 eV off, which is worse than the 0.25 eV of predicting none, as it makes barriers vary with the metal far more than measured ones do. Compounds and interface energies are unchecked. That comparison came before the search was made to favour stoichiometric faces, and a rerun of most of its cases was still worse than predicting none. The calculated gaps of ZnO and β-Ga₂O₃ are only 2.50 and 4.19 eV, against a measured 3.35 (as quoted in Allen's thesis, University of Canterbury, 2008) and 4.88 (as quoted by Mock et al., Physical Review B 96, 245205, 2017), so hole barriers are probably too low. So these values are this method's, and aren't known to be a real contact's.", "properties": {}}, "no_result": "2 of its 2 cells gave no result, as their electrons didn't reach self-consistency, their distances or energies were impossible, or their runs were lost.", "run_times": ["structure search with the learned potential PET-MAD, 4 runs (169 to 253 atoms): 846 to 1,400 s each on 16 vCPUs (AMD EPYC)."]}